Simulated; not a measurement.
{"formula": "MgTiCuIn", "space_group": "P4mm", "property": "orbital make-up of the electronic states", "method": {"name": "r²SCAN, with Löwdin's projections of the states", "program": "our DFT code", "known_error": "In our tests on 61 crystals, our DFT code and VASP agreed within 0.05 eV on a centre and 1 point on a share nine times in ten, but another choice of orbitals often changes a share by 10 to 60% of itself, and typically moves a centre by 0.1 eV, or by 0.3 for an early metal's d and 0.7 for a metal's p."}, "notes": ["Our DFT code projects the states on free atoms' orbitals, made orthogonal by Löwdin's method, and our own script averages over energy, so counts and shares are approximate.", "A shell's centre is the mean energy of the middle 80% of its filled states, over all its element's atoms, and its marks are the means around their 10% and 90% points. Its count includes its share of the bonds, so a formally empty shell has one too.", "Energies are from the Fermi level, and states are counted down to −12 eV, or −17 for Ti 3d, In 5s and In 5p. A shell may have gaps between its marks, so its centre is a mean and needn't be a level. Weight in a distant band can pull a mark far out, and the centre too.", "Densities of states are of both spins, and are converged to about 5%, except beside narrow peaks and in dips. Those at the Fermi level are averaged over about 0.1 eV, so beside a steep edge they take in its tail.", "The rest of the states lies in shells that aren't named, such as most elements' outer s, or in no orbital, as between the atoms. Most metals' empty p shells aren't projected on, so their neighbours' counts and shares take in part of that weight.", "These states are calculated without spin–orbit coupling, which would split In 5p.", "The remaining notes are on the crystal's structure and ground state.", "r²SCAN can give a metal moments that are too large, or that the real one lacks, and can choose the wrong order."], "caution": "The crystal's structure or ground state is in some doubt; see the notes after the results.", "values": {"filled_shells": {"Ti 3d": {"electrons_per_atom": 3.0, "centre_eV": -1.6, "lower_mark_eV": -4.1, "upper_mark_eV": -0.3}, "Cu 3d": {"electrons_per_atom": 9.7, "centre_eV": -3.43, "lower_mark_eV": -4.0, "upper_mark_eV": -2.6}, "In 5s": {"electrons_per_atom": 1.2, "centre_eV": -6.06, "lower_mark_eV": -9.0, "upper_mark_eV": -2.3}, "In 5p": {"electrons_per_atom": 2.7, "centre_eV": -3.16, "lower_mark_eV": -7.1, "upper_mark_eV": -0.8}}, "states_at_the_fermi_level_per_eV_per_atom": 0.41, "mean_states_per_eV_per_atom_in_ranges_from_the_fermi_level": {"−1.5 to 0 eV": 0.58, "−0.3 to 0 eV": 0.44, "0 to 0.3 eV": 0.37, "0 to 1.5 eV": 0.64}, "shares_at_the_fermi_level_percent": {"Ti 3d": 57, "In 5p": 15, "Cu 3d": 5, "In 5s": 4, "the rest": 19}, "states_at_the_fermi_level_per_eV_per_atom_of_its_element": {"Ti 3d": 0.95, "Cu 3d": 0.084, "In 5s": 0.063, "In 5p": 0.25}}, "structure": {"cell": {"a": 3.05, "c": 7.575}, "sites": [["Mg", "1a", 0, 0, 0], ["Ti", "1a", 0, 0, 0.4157], ["Cu", "1b", 0.5, 0.5, 0.2138], ["In", "1b", 0.5, 0.5, 0.6974]], "relaxed_in": "r²SCAN", "starting_structure": "a calculated one from the Alexandria database"}, "ground_state": {"method": "r²SCAN", "program": "our DFT code", "energy_above_hull_meV_per_atom": 42, "magnetic_order": "ferromagnetic", "kind_of_order_is_decided_in_this_method": false}, "notes_on_the_results": {"notes": ["Within 1.5 eV of the Fermi level the density of states, per eV and atom and averaged over about 0.1 eV, is highest (1.05) at +1.35 eV. Within 1.5 eV of the Fermi level it is lowest (0.34) at +0.30 eV.", "The remaining notes are on the crystal's structure and ground state.", "The magnetic order is undecided, since the lowest states are too close to rank with confidence."]}, "run_times": {"this_property": ["Our DFT code, r²SCAN single point with density of states (4 atoms, 720 k-points, 3,969-point k-mesh for the density of states, spin-polarised): 75 s on 4 vCPUs (AMD EPYC)."]}}